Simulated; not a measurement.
{"fragment": "cyclo[CH2CH2CH2CH2CH]", "formula": "C5H9", "face": "HfN(100)", "about": "Part of a network of reactions for the thermal atomic layer deposition of HfN on itself. The slab was cut from the crystal at rev-vdW-DF2's lattice (a = 4.529 Å), and is 6.9 Å thick, with its lowest 50% of atoms held and Hf and N outermost. In rev-vdW-DF2 it had the lowest surface energy of 6 endings with the film's own formula, of 6 low-index faces that aren't polar, each in its smallest cell. In rev-vdW-DF2's tests of this slab with Cl, CO and an adatom, a finer k-mesh than the energies' moved an energy of adsorption by up to 0.02 eV (1.1%), a wider cell (where the site was the same) by 0.01 eV (0.6%), and more held layers by 0.07 eV (3.0%), where the percentages are of those energies' mean size. Its low work function can bring the program's warning of density in the vacuum, but 7.5 Å more vacuum moved the energies of NH₃, NH₂ and Br by at most 0.001 eV (0.1% of their binding). Vibrations are taken on a rigid slab, so by the reduced mass the stretch of a bond to one of its N, other than H's, can be a quarter or more too low.", "method": "Plane-wave PAW DFT. rev-vdW-DF2 made the structures and vibrations, from starts that learned potentials proposed, and r²SCAN+rVV10, optB88-vdW and RPBE are single points on those structures. optB88-vdW is close kin to rev-vdW-DF2, so their agreement shows little, and RPBE has no dispersion, so it binds large fragments too weakly. A star marks what is adsorbed. Each fragment is alone in its cell on a clean face, where a film that grows is crowded and rough. Energies are electronic, with no zero-point energy unless they say so. The slab is Hf40N40, with its lowest 40 atoms held, in a cell of 1.03 nm² by 25 Å, with a dipole correction. Its k-mesh is 2×2 shifted for structures and 3×3 for energies, which are extrapolated from a Gaussian smearing of 0.2 eV. Each energy had a search for lower electronic states. rev-vdW-DF2's also tested for a magnet, and the other methods have spin only where it found one. Free molecules and solids were relaxed in rev-vdW-DF2 too, in cells and meshes of their own, and each method has one cutoff for them and the slab. Atoms count as bonded within 1.22 times the sum of their covalent radii plus 0.1 Å, and hollows of different stacking aren't told apart. Wavenumbers are with the slab held still, so by the reduced mass the stretch of a bond to one of its atoms is too low, by up to about half where that atom is much the lighter.", "search": "The learned potential PET-MAD relaxed 112 starts, which were made by docking it at random sites. It then tried 96 changes to the lowest. Another learned potential relaxed 144 more starts. DFT relaxed 4 of the proposed structures.", "known_errors": ["Against 9 binding energies of H, O and small molecules on Ru, Rh and Ir, derived from measurements, the mean absolute error was 0.33 eV (29% of the mean size) in rev-vdW-DF2, 0.49 (43%) in r²SCAN+rVV10, 0.33 (29%) in optB88-vdW and 0.29 (25%) in RPBE. In rev-vdW-DF2, all of them were too strong. RPBE's error is mostly that of NH₃ and two alkanes, which it binds too weakly or not at all. In rev-vdW-DF2, 7 differences between them of over 0.2 eV (0.61 on average) were 25% off, and 100% had the right sign. So rev-vdW-DF2 missed our pass mark (0.2 eV and 25%, with differences under 50% off and 85% right in sign). Trends between faces are barely tested. No measured case had a halogen, a precursor or a large ligand, or was on Mo or a compound.", "A random 75 early fragments were searched again, about three times as hard and from another seed. In rev-vdW-DF2 that found a state over 0.1 eV lower (3% of a mean formation energy) in 6 of them, by at most 0.8 eV. The larger ones among them had had about 50 to 65 starts on PET-MAD, where later ones have 112."], "formation_energy_eV": {"reaction": "5 CH4(g) → cyclo[CH2CH2CH2CH2CH]* + 5.5 H2(g)", "rev-vdW-DF2": 3.14, "r²SCAN+rVV10": 3.36, "optB88-vdW": 2.99, "RPBE": 4.58, "range": "1.59 eV, 45% of their mean size (0.37 eV without RPBE)", "signs": "agree"}, "in_rev-vdW-DF2": {"bonded": "C to 1 Hf", "bonds_to_the_slab_Å": {"C1–Hf(s)": [2.33]}, "own_bonds_Å": {"C1–C3": 1.54, "C3–C6": 1.53, "C6–C9": 1.53, "C1–C12": 1.55, "C9–C12": 1.55}, "bader_charge_e": -0.65, "bader_charges_e": {"C1": -0.38, "C3": 0.05, "C6": 0.04, "C9": 0.04, "C12": 0.05}, "work_function_eV": {"clean": 2.87, "with_it": 2.97}, "d_band_centre_of_the_bonded_atoms_when_clean_eV": 1.44, "largest_move_of_a_slab_atom_Å": 0.22, "wavenumbers_cm-1": "40 63 76 100 180 204 238 377 558 640 759 830 846 875 885 899 955 970 1006 1013 1109 1134 1170 1189 1240 1257 1264 1276 1285 1372 1380 1429 1440 2630 2671 2869 2903 2928 2952 2973 2975 2987", "structure_Å": "C1 0.00 0.00 2.36; H2 -0.89 0.41 2.88; C3 1.20 0.81 2.87; H4 2.09 0.72 2.18; H5 0.99 1.89 2.96; C6 1.62 0.15 4.19; H7 0.92 0.45 4.98; H8 2.64 0.41 4.53; C9 1.47 -1.35 3.88; H10 1.36 -1.97 4.78; H11 2.37 -1.70 3.35; C12 0.25 -1.42 2.93; H13 0.48 -2.19 2.14; H14 -0.65 -1.82 3.43; Hf(s) -0.39 0.15 0.07"}, "run_times": ["a search for a fragment's poses with the learned potential PET-MAD (94 atoms): 487 s on 16 vCPUs (AMD EPYC).", "relaxations with a learned potential, and not DFT (94 atoms): 21 s on one shared H100.", "rev-vdW-DF2 relaxation of a slab, 5 runs (80 to 94 atoms): 41 to 563 s each on 16 vCPUs (AMD EPYC, Intel Xeon).", "rev-vdW-DF2 single point on a slab, with a search for lower electronic states, 3 runs (80 to 94 atoms): 50 to 641 s each on 16 vCPUs (AMD EPYC, Intel Xeon).", "r²SCAN+rVV10 single point on a slab, with a search for lower electronic states, 2 runs (80 to 94 atoms): 185 to 259 s each on 16 vCPUs (AMD EPYC, Intel Xeon).", "optB88-vdW single point on a slab, with a search for lower electronic states, 2 runs (80 to 94 atoms): 68 to 126 s each on 16 vCPUs (AMD EPYC, Intel Xeon).", "RPBE single point on a slab, with a search for lower electronic states, 2 runs (80 to 94 atoms): 60 to 78 s each on 16 vCPUs (AMD EPYC).", "rev-vdW-DF2 force constants of an adsorbate by finite differences in the DFT code, 3 runs (94 atoms): 644 to 1,238 s each on 16 vCPUs (AMD EPYC, Intel Xeon)."]}